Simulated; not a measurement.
{"formula": "CaTi2O4", "space_group": "Cmcm", "property": "surface energy and band edges", "of": {"face": "(0 0 1)", "terminations": ["CaO, with O at 1.43 Å beneath it as cut", "O, with Ti at 0.39 Å beneath it as cut"]}, "method": {"name": "r²SCAN+U (U = 1.4 eV on Ti) on a slab", "program": "dft"}, "notes": ["The cut breaks 19.3 Ca–O (2.39 to 2.75 Å) and 6.4 Ti–O (1.96 Å) bonds per nm², for the two new faces together.", "The slab's two sides differ, so its energy and stress are their means, and any pair of numbers is in the order of the terminations.", "The slab is bare and stoichiometric. A learned potential (PET-OMat) chose its cut and starting positions, from which r²SCAN+U relaxed it, with its middle held.", "The remaining notes are on the crystal's structure and ground state.", "r²SCAN+U can choose the wrong magnetic order, or give one to a crystal that really has none.", "A U can give moments to a compound with one d electron that really has none, as it does the metal SrVO₃, and VO₂, whose ions really pair."], "caution": "Some of these results are doubtful; see the notes after them.", "values": {"mean_surface_energy_J_per_m2": null, "ionisation_energy_eV": null, "electron_affinity_eV": null}, "structure": {"cell": {"a": 3.094, "b": 10.024, "c": 9.987}, "sites": [["Ca", "4c", 0, 0.1142, 0.25], ["Ti", "8f", 0, 0.368, 0.0678], ["O", "4a", 0, 0, 0], ["O", "4c", 0, 0.4408, 0.25], ["O", "8f", 0, 0.2722, 0.6072]], "relaxed_in": "r²SCAN+U (U = 1.4 eV on Ti)", "starting_structure": "a measured one from the Crystallography Open Database", "slab": {"atoms": 84, "thickness_A": 30.0, "surface_cell": {"a": 5.24, "b": 6.19, "gamma": 72.9}}}, "ground_state": {"method": "r²SCAN+U", "program": "dft", "energy_above_hull_meV_per_atom": 0, "magnetic_order": "antiferromagnetic"}, "notes_on_the_results": {"notes": ["The slab, or the cell that it's set against, may not have kept the crystal's state of spins and orbitals. So its figures are unreliable, and none is given as a value.", "In the slab's middle, the orbitals that have a U started from the crystal's own filling. Near its faces they went on from a thinner slab's, which had started from that too. The free atoms were slightly shaken. Some or all of the outer Ti ions ended in another filling than the crystal's. The outer ions' other fillings weren't searched, and one may lie lower.", "The remaining notes are on the crystal's structure and ground state.", "Only estimates put some other structures of this formula higher, so one may still be lower. They rest on stored DFT results in the DFT code's r²SCAN+U+rVV10, shifted by a fit to the scale of the DFT code's r²SCAN+U. Only the shift depends on structures that a learned potential relaxed.", "The lowest calculated mixture of competing phases rests on the fitted energy of Ti, with which that metal's compounds are usually off by 0.1 eV for each of its atoms, and seldom by over 0.3. Alloys and other metal-rich compounds of Ti are left out in r²SCAN+U, and one of them might lower the mixture."], "on_the_method": {"known_error": "None applies, since it gives no value."}}, "run_times": {"this_property": ["The learned potential PET-OMat, first guess at the structure, which DFT may not use (28 atoms): 10 s on 4 vCPUs (AMD EPYC).", "The learned potential PET-OMat, screening and relaxations of candidate slabs, 4 runs: from 28 s (at most 96 atoms, 1 face) to 5.9 min (at most 200 atoms, 6 faces) on 16 vCPUs, summing to 12 min.", "r²SCAN+U relaxation in a fixed cell, 6 runs (spin-polarised): from 3.4 min (28 atoms, 48 k-points, 4 steps) to 2.1 h (84 atoms, 20 k-points, cell with vacuum, 9 steps) on 16 vCPUs (AMD EPYC), summing to 2.7 h.", "r²SCAN+U relaxation in a fixed cell, 3 runs (spin-polarised, cell with vacuum): from 34 min (140 atoms, 6 k-points, 5 steps) to 4.9 h (56 atoms, 12 k-points, 15 steps) on 32 vCPUs (AMD EPYC), summing to 6.6 h.", "r²SCAN+U single point, 11 runs (spin-polarised): from 19 s (28 atoms, 48 k-points) to 82 min (84 atoms, 30 k-points, cell with vacuum) on 16 vCPUs, summing to 2.1 h.", "r²SCAN+U single point, 2 runs (spin-polarised, cell with vacuum): 11 min (140 atoms, 9 k-points) and 37 min (196 atoms, 6 k-points) on 32 vCPUs.", "r²SCAN+U single point with band energies, 2 runs (spin-polarised, cell with vacuum): 38 min (84 atoms, 30 k-points, bands at 29 k-points) and 42 min (140 atoms, 9 k-points, bands at 17 k-points) on 32 vCPUs.", "r²SCAN+U single point with band energies (28 atoms, 24 k-points, bands at 1 k-point, spin-polarised): 34 s on 4 vCPUs (AMD EPYC).", "HSE06 single point with band energies (28 atoms, 24 k-points, bands at 1 k-point, spin-polarised): 5.9 min on 16 vCPUs (AMD EPYC).", "HSE06 single point, with its SCF unconverged, 2 runs (84 atoms, 4 k-points, spin-polarised, cell with vacuum): 12 to 17 min each on 32 vCPUs (AMD EPYC).", "HSE06 single point, with its SCF unconverged, 2 runs (56 atoms, 12 k-points, spin-polarised, cell with vacuum): 9.8 to 19 min each on 16 vCPUs (AMD EPYC).", "r²SCAN+U relaxation in a fixed cell, with its SCF unconverged (56 atoms, 12 k-points, spin-polarised, cell with vacuum): 11 min on 16 vCPUs (AMD EPYC).", "r²SCAN+U relaxation in a fixed cell, out of memory (308 atoms, 6 k-points, spin-polarised, cell with vacuum): 5.5 min on 32 vCPUs (Intel Xeon).", "Together these used 390 vCPU-hours.", "These runs were for 3 cuts of its faces together."]}}